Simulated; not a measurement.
{"formula": "La2Ga2Ge", "space_group": "C2/m", "property": "optical response and colour of a metal", "method": {"name": "r²SCAN", "program": "dft", "known_error": "In our tests on 21 metals, its reflectance near 633 nm missed the measured one by 4 percentage points in the median, but by 19 to 28 in copper, TiN and AuAl₂, and in an earlier test by 38 in VN."}, "notes": ["The spectrum is that of independent particles, without local fields or spin–orbit coupling. The free electrons' damping isn't calculated, but taken as 0.1 eV. The transitions between bands are smeared by 0.1 eV, and their lifetimes, which would smooth peaks and dips, are left out.", "A reflectance is a flat surface's at normal incidence, and the colour is that of its mirror reflection in daylight. They and ε are means over polarisations. The film is free-standing and has that mean ε, and the sunlight is AM1.5G. The sphere is far smaller than the wavelength, and a value for a range is a mean over photon energy.", "r²SCAN misplaces the f levels of La, so the transitions from or to them are unreliable.", "The lowest plasmon is taken as the first energy at which ε₁ rises through zero with an ε₂ under 2, or under 5 if that zero is sharp. The strongest peak of energy loss can lie far higher. Over 8 eV ε₁ often grazes zero, so the plasmon can be many eV wide, and another zero could have counted. Its energy hasn't been tested against measurement."], "caution": "The crystal's structure or ground state is in some doubt; see the notes after the results.", "values": {"unscreened_plasma_energy_of_free_electrons_eV": 2.55, "least_unscreened_plasma_energy_over_polarisations_eV": 2.39, "polarisation_of_plasmon_and_onset": "in the direction in which the crystal conducts best", "lowest_plasmon_eV": 12.85, "interband_onset_eV": null, "reflectance_percent": {"450 nm": 47, "550 nm": 47, "633 nm": 49, "650 nm": 50}, "permittivity_at_633_nm": {"ε1": 3.4, "ε2": 17}, "interband_ε2": {"0.5 eV": 49, "0.75 eV": 33, "1 eV": 23, "1.25 eV": 21, "1.5 eV": 21, "2 eV": 17, "3 eV": 14, "5 eV": 8.4}, "colour_CIELAB": {"L*": 75, "a*": 1, "b*": 1, "C*": 1}, "sunlight_absorbed_by_an_opaque_piece_percent": 48, "daylight_through_a_10_nm_film_percent": 27, "width_of_hyperbolic_range_eV": 0.0, "absorption_of_a_small_sphere_in_water_um2_per_um3": {"400 to 700 nm": 15, "700 to 1350 nm": 5.9}, "mean_interband_ε2_from_800_to_2500_nm": 27}, "structure": {"cell": {"a": 11.467, "b": 4.312, "c": 11.256, "beta": 114.2}, "sites": [["La", "4i", 0.0971, 0, 0.4031], ["La", "4i", 0.2928, 0, 0.8592], ["Ga", "4i", 0.0115, 0, 0.8974], ["Ga", "4i", 0.3662, 0, 0.377], ["Ge", "4i", 0.4277, 0, 0.1824]], "relaxed_in": "r²SCAN", "starting_structure": "a calculated one from the Alexandria database"}, "ground_state": {"method": "r²SCAN", "program": "dft", "energy_above_hull_meV_per_atom": 92, "magnetic_order": "none"}, "notes_on_the_results": {"notes": ["The free electrons' plasma energy is 2.55 eV (2.7 nearly perpendicular to the bc plane, 2.5 along b and 2.4 at 7° from c). The plasmon is given for light polarised in the direction in which the crystal conducts best. That polarisation's ε₁ first rises through zero at 1.18 eV, but with an ε₂ of 19 that is too damped to count as a plasmon. The lowest zero that is sharp, or has little loss, is the plasmon at 12.85 eV.", "For light polarised in the direction in which the crystal conducts best, the ε₂ of the transitions between bands is already over 1 at 0.3 eV, the lowest energy that is looked at, so no onset is given. A clear window, in which it stays under 1 just above the plasmon, is looked for only where the plasmon lies under 5 eV.", "At 633 nm, by axis, ε is −1.6 + 15i at 37° from a, 5.1 + 19i at 13° from c and 6.8 + 18i along b. Depending on the polarisation, the reflectance runs from 48 to 51%, a contrast of 4 points by the unrounded values.", "The absorption of a small sphere of it in water has no strong, clear peak between 0.5 and 5 eV, but rises to 62 μm² per μm³ by 5 eV. The sphere's plasmon needs ε₁ near −3.5 and a small ε₂.", "From 2.97 eV to 4.13 eV, ε₁ is negative for one polarisation and positive for another, and that is the widest of several such stretches. But to count as hyperbolic it has to be larger in size than ε₂ in both, and no such range is 0.05 eV wide. Within that stretch it comes nearest at 3.88 eV, where ε is −2.9 + 11i along b and 1.7 + 10i at 48° from a.", "The remaining notes are on the crystal's structure and ground state.", "Another structure of this formula, one built by analogy with a form of La₂Al₂Ge, in space group Cmcm, lies 81 meV per atom below the crystal."]}, "run_times": {"this_property": ["r²SCAN single point with independent-particle optics (10 atoms, 240 k-points, 120-point k-mesh for the optics, 182 bands, k·p interpolation between the k-points): 60 s on 16 vCPUs (Intel Xeon)."]}}